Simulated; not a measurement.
{"formula": "C22H24N4O10", "space_group": "P-1", "property": "band gap", "method": {"name": "HSE06, without phonons or spin–orbit coupling, but for the values that name the coupling", "program": "dft", "known_error": ""}, "notes": ["HSE06's band edges were sought on its k-mesh, at points where the ground state's bands lie at or near their edges, and where its own levels pointed to a narrower gap. So a place that symmetry doesn't fix is usually taken from those bands, and is only rough.", "Coordinates of k are in the reciprocal axes of the conventional cell."], "structure": {"cell": {"a": 6.343, "b": 6.691, "c": 13.112, "alpha": 83.9, "beta": 87.13, "gamma": 81.35}, "sites": [["C", "2i", -0.0125, 0.1522, 0.1672], ["C", "2i", 0.0359, 0.2585, 0.9864], ["C", "2i", 0.2454, 0.8662, 0.4601], ["C", "2i", 0.3236, 0.7136, 0.9397], ["C", "2i", 0.3357, 0.2829, 0.7442], ["C", "2i", 0.3118, 0.3533, 0.3621], ["C", "2i", 0.3298, 0.3096, 0.5538], ["C", "2i", 0.3426, 0.8338, 0.3644], ["C", "2i", 0.3583, 0.804, 0.5496], ["C", "2i", 0.4296, 0.2833, 0.4579], ["C", "2i", 0.4439, 0.2524, 0.6428], ["H", "2i", 0.0472, 1.0033, 0.8147], ["H", "2i", 0.044, 0.6772, 0.0846], ["H", "2i", 0.0918, 0.7548, 0.7747], ["H", "2i", 0.0294, 0.4845, 0.3205], ["H", "2i", 0.1589, 0.1536, 0.1665], ["H", "2i", 0.1645, 0.3768, 0.5584], ["H", "2i", 0.2513, 0.8787, 0.2961], ["H", "2i", 0.2811, 0.8247, 0.6239], ["H", "2i", 0.3557, 0.2179, 0.8903], ["H", "2i", 0.3612, 0.6537, 0.0181], ["H", "2i", 0.3849, 0.6011, 0.8871], ["H", "2i", 0.4, 0.8484, 0.9192], ["O", "2i", 0.1061, 0.4155, 0.3818], ["O", "2i", 0.1516, 0.3717, 0.7542], ["O", "2i", 0.2339, 0.2127, 0.988], ["O", "2i", 0.395, 0.355, 0.2765], ["O", "2i", 0.449, 0.2031, 0.8228], ["N", "2i", 0.0332, 0.9653, 0.4586], ["N", "2i", 0.0938, 0.7642, 0.9322]], "relaxed_in": "r²SCAN+rVV10", "starting_structure": "a measured one from the Crystallography Open Database"}, "values": {"band_gap_eV": 3.09, "gap_type": "indirect", "valence_top_at": "near k = (0.2, −0.2, 0.17)", "conduction_bottom_at": "zone-boundary point k = (0.5, 0, 0.5)", "least_direct_gap_eV": 3.16, "least_direct_gap_at": "near k = (0.41, −0.08, 0.5)", "band_gap_with_spin_orbit_eV": 3.09}, "ground_state": {"method": "r²SCAN+rVV10", "program": "dft", "energy_above_hull_meV_per_atom": 209, "band_gap_eV": 2.04, "magnetic_order": "none"}, "notes_on_the_results": {"notes": ["Spin–orbit coupling doesn't change the gap in r²SCAN on this structure, and so is taken not to change HSE06's.", "The remaining notes are on the crystal's structure and ground state.", "Its volume ends 10% smaller and its cell's b ends 7% shorter than in the measured structure from which it began. The calculation leaves out thermal and zero-point expansion."]}, "run_times": {"this_property": ["HSE06 single point with band energies (60 atoms, 18 k-points, bands at 8 k-points): 41 s on 32 vCPUs (Intel Xeon).", "r²SCAN single point, 2 runs (60 atoms): 16 s (18 k-points) and 34 s (96 k-points) on 16 vCPUs (Intel Xeon).", "r²SCAN single point with band energies, 3 runs (60 atoms, 18 k-points): from 19 s (bands at 30 k-points) to 37 s (bands at 83 k-points) on 16 vCPUs (Intel Xeon), summing to 86 s.", "r²SCAN+SOC single point with band energies (60 atoms, 18 k-points, with a search for the band edges over many further k-points): 28 s on 16 vCPUs (Intel Xeon).", "Together these used 66 vCPU-minutes.", "Of these, the runs added for a study of the band edges with spin–orbit coupling (methods run: r²SCAN, r²SCAN+SOC) used 44 vCPU-minutes.", "A calculation may also rest on runs that weren't added for it."]}}